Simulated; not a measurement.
{"material": "amorphous Si₀.₈Tm₀.₂O₁.₉ on In₂AsP", "family": "amorphous insulators on silicon, germanium and other cubic channels", "design": {"channel": "In2AsP", "host": "Si", "guest": "Tm", "share": 0.2, "nitrogen": 0}, "what": "one periodic stack of amorphous Si₀.₈Tm₀.₂O₁.₉ and In₂AsP(001), with two interfaces", "formula": "In48Tm12As20O126P20Si48", "method": "A stack is periodic, with two abrupt interfaces on In₂AsP(001), and has no native oxide, interlayer, hydrogen or fixed charge. Both of the channel's faces end in In. The insulator has just enough extra anions to take the electrons of the faces' cut bonds. The channel is an unstrained, ordered cell of eight atoms, and not a random alloy. The insulator was melted and quenched between the faces by the learned potential PET-MAD, with every mass set to 25 u, under restraints that keep the channel whole, its back bonds free of anions, the anions apart and the film unpolarised. Then r²SCAN relaxed it for up to about eight steps at one k-point, with the channel's inner planes held, and lined up the two sides by the potentials at their atoms. The insulator's edges are medians over 6 cells of the glass alone, which PET-MAD quenched and r²SCAN relaxed. They are from PBE0 with 1/ε∞ of exact exchange, in one snapshot of PET-MAD's zero-point and 300 K vibrations. The channel's edges are HSE06's at r²SCAN's lattice, with the valence edge raised as spin–orbit coupling raises r²SCAN's. The code is our DFT code, but for the channel's lattice and spin–orbit shift and the glass's ε∞, which are VASP's.", "check_against_measurements": {"summary": "This method failed its check, against internal photoemission from one group on 12 channels and photoemission from seven groups on silicon. Between channels, a change in the insulator's conduction edge over the channel's valence edge was 0.68 eV off (root mean square), where 0.5 was allowed and predicting no change gives 0.70. A change of insulator was 0.69 eV off for electrons, against 0.64, and 0.87 for holes, against 0.92. Without silica, both were about twice as far off as predicting no change. Against internal photoemission, the conduction edges of insulators other than silica lay 0.5 eV too low on silicon, on average, and 0.5 eV too high on germanium. Barriers for holes were 0.7 eV too high on average, and Al₂O₃'s and HfO₂'s on silicon 0.9 to 2.3 eV too high. Nine of the alloy channels weren't compared, SiGe among them. The channel's gap, which the barrier for electrons subtracts, is unchecked, as are the density, the permittivity and the bonds.", "properties": {}}, "known_limit": "Where our DFT code holds a lanthanide's 4f shell in the core, it uses pslibrary's PAW files with an added f projector. That projector was set by agreement with VASP, so a repeat in VASP isn't wholly independent.", "caveats": ["The potential feels no long-range field, and it sets where the ions near the interface end up, and so the interface's dipole. Melting eight pairs again in r²SCAN moved their mean barriers by up to 0.7 eV, and the standard errors leave that out.", "A stack has a gap if r²SCAN gives it over 0.3 eV at its one k-point. The others are averaged in, and the mean is unsound if they are the majority.", "The learned potential treated Tm as Lu. DFT has Tm with its 4f shell in the core, so the edges leave out any 4f levels.", "By our own rule, a cell is partly crystallised if its cations' strongest Bragg peak is over half a perfect crystal's. Glassy ones have 0.15 to 0.4 of it, and some lie between.", "The hybrid's gaps of these glasses can miss those of real films by about 2 eV either way. Silica's is 9.9 eV against a measured 8.9 (Afanas'ev and Stesmans, 2000)."], "this_stack": {"electron_barrier_ev": 4.081, "hole_barrier_ev": 3.579, "r2scan_gap_at_one_k_point_ev": 1.123}, "mean_of_all_stacks": {"electron_barrier_ev": 4.36, "hole_barrier_ev": 3.303, "percent_with_a_gap": 100.0}, "partly_crystallised": false, "strongest_bragg_peak_of_the_cations": 0.16, "mean_atom_of_the_channel_faces": {"bonds_to_insulator_anions": 2.375, "bonds_to_insulator_cations": 0.125, "bonds_along_the_face": 0.0, "share_with_under_four_bonds": 0.0}, "largest_force_left_ev_angstrom": 0.047, "quench_ps": 14.1, "structure_from_learned_potential": {"lattice_angstrom": [[12.012, 0.0, 0.0], [0.0, 12.012, 0.0], [0.0, 0.0, 34.336]], "sites_fractional": [["In", 0.023, 0.0077, 0.4372], ["In", 0.238, 0.2337, 0.4228], ["In", 0.0337, 0.507, 0.4261], ["In", 0.2029, 0.7665, 0.4358], ["In", 0.5576, 0.0099, 0.4498], ["In", 0.7587, 0.2669, 0.4362], ["In", 0.4786, 0.5006, 0.4266], ["In", 0.6795, 0.693, 0.438], ["P", 0.1272, 0.3704, 0.3818], ["As", 0.3949, 0.1071, 0.398], ["P", 0.1134, 0.8859, 0.3857], ["As", 0.3545, 0.6434, 0.392], ["P", 0.6217, 0.3772, 0.3933], ["As", 0.8777, 0.131, 0.3947], ["P", 0.6224, 0.8682, 0.3965], ["As", 0.8608, 0.6167, 0.3965], ["In", 0.9955, 0.2439, 0.3465], ["In", 0.2537, 0.0025, 0.3492], ["In", 0.9932, 0.7449, 0.3495], ["In", 0.253, 0.5071, 0.3465], ["In", 0.5021, 0.2451, 0.3504], ["In", 0.7486, 0.9991, 0.352], ["In", 0.4989, 0.7515, 0.3498], ["In", 0.7439, 0.4968, 0.3484], ["P", 0.125, 0.125, 0.3061], ["As", 0.375, 0.375, 0.3061], ["P", 0.125, 0.625, 0.3061], ["As", 0.375, 0.875, 0.3061], ["P", 0.625, 0.125, 0.3061], ["As", 0.875, 0.375, 0.3061], ["P", 0.625, 0.625, 0.3061], ["As", 0.875, 0.875, 0.3061], ["In", 0.004, 0.0, 0.2624], ["In", 0.246, 0.25, 0.2624], ["In", 0.004, 0.5, 0.2624], ["In", 0.246, 0.75, 0.2624], ["In", 0.504, 0.0, 0.2624], ["In", 0.746, 0.25, 0.2624], ["In", 0.504, 0.5, 0.2624], ["In", 0.746, 0.75, 0.2624], ["P", 0.125, 0.375, 0.2186], ["As", 0.375, 0.125, 0.2186], ["P", 0.125, 0.875, 0.2186], ["As", 0.375, 0.625, 0.2186], ["P", 0.625, 0.375, 0.2186], ["As", 0.875, 0.125, 0.2186], ["P", 0.625, 0.875, 0.2186], ["As", 0.875, 0.625, 0.2186], ["In", 0.004, 0.25, 0.1749], ["In", 0.246, 0.0, 0.1749], ["In", 0.004, 0.75, 0.1749], ["In", 0.246, 0.5, 0.1749], ["In", 0.504, 0.25, 0.1749], ["In", 0.746, 0.0, 0.1749], ["In", 0.504, 0.75, 0.1749], ["In", 0.746, 0.5, 0.1749], ["P", 0.125, 0.125, 0.1312], ["As", 0.375, 0.375, 0.1312], ["P", 0.125, 0.625, 0.1312], ["As", 0.375, 0.875, 0.1312], ["P", 0.625, 0.125, 0.1312], ["As", 0.875, 0.375, 0.1312], ["P", 0.625, 0.625, 0.1312], ["As", 0.875, 0.875, 0.1312], ["In", 0.0092, 0.0016, 0.0863], ["In", 0.2424, 0.2518, 0.087], ["In", 0.0026, 0.5001, 0.0868], ["In", 0.2446, 0.755, 0.0889], ["In", 0.5028, 0.0062, 0.0869], ["In", 0.7474, 0.2466, 0.0885], ["In", 0.5027, 0.5094, 0.0864], ["In", 0.7471, 0.7451, 0.0868], ["P", 0.1301, 0.3806, 0.0423], ["As", 0.3712, 0.1287, 0.0405], ["P", 0.1442, 0.8869, 0.0429], ["As", 0.3779, 0.6474, 0.0429], ["P", 0.6275, 0.3755, 0.0473], ["As", 0.8874, 0.1359, 0.0435], ["P", 0.637, 0.8888, 0.0466], ["As", 0.8626, 0.6094, 0.0429], ["In", 0.0094, 0.2594, 0.9956], ["In", 0.281, 0.9895, 0.9901], ["In", 0.0063, 0.748, 0.0158], ["In", 0.2314, 0.5335, 0.0037], ["In", 0.4746, 0.2903, 0.005], ["In", 0.7642, 0.0039, 0.0022], ["In", 0.5131, 0.78, 0.0022], ["In", 0.7774, 0.4288, 0.9981], ["O", 0.9152, 0.0481, 0.6985], ["Si", 0.5169, 0.4473, 0.5948], ["O", 0.4357, 0.908, 0.962], ["Si", 0.4373, 0.3936, 0.858], ["O", 0.1641, 0.5802, 0.6473], ["O", 0.6607, 0.9842, 0.585], ["O", 0.5819, 0.5515, 0.5705], ["Si", 0.795, 0.0979, 0.6867], ["O", 0.6841, 0.6882, 0.9181], ["O", 0.8658, 0.9269, 0.4436], ["Si", 0.2894, 0.4552, 0.7925], ["Tm", 0.0926, 0.5747, 0.5179], ["O", 0.2329, 0.0132, 0.935], ["Si", 0.2238, 0.0585, 0.704], ["Si", 0.4461, 0.4808, 0.6782], ["O", 0.7268, 0.4285, 0.708], ["O", 0.9295, 0.6706, 0.7448], ["O", 0.934, 0.3982, 0.9719], ["Si", 0.5329, 0.159, 0.8805], ["O", 0.8373, 0.3916, 0.556], ["O", 0.0599, 0.9108, 0.5554], ["O", 0.6109, 0.2552, 0.7309], ["O", 0.9885, 0.1152, 0.5461], ["Tm", 0.5904, 0.8761, 0.5434], ["O", 0.5533, 0.6068, 0.4688], ["O", 0.3146, 0.7184, 0.6766], ["O", 0.2743, 0.1438, 0.7923], ["O", 0.7173, 0.1718, 0.5459], ["Si", 0.6552, 0.5315, 0.7235], ["O", 0.272, 0.3006, 0.5053], ["O", 0.869, 0.3458, 0.478], ["O", 0.6255, 0.5086, 0.769], ["Si", 0.7246, 0.9427, 0.7475], ["O", 0.3454, 0.6615, 0.5783], ["O", 0.0298, 0.9461, 0.9252], ["O", 0.2814, 0.9876, 0.7392], ["Si", 0.0631, 0.1654, 0.5864], ["O", 0.7583, 0.0824, 0.6402], ["Si", 0.8059, 0.7181, 0.75], ["Si", 0.218, 0.7008, 0.5773], ["Tm", 0.8571, 0.365, 0.9145], ["O", 0.8856, 0.9597, 0.5941], ["Si", 0.0567, 0.8798, 0.7956], ["Si", 0.4188, 0.0724, 0.645], ["O", 0.6107, 0.8758, 0.7587], ["Tm", 0.0667, 0.889, 0.6261], ["O", 0.106, 0.6488, 0.9808], ["O", 0.5014, 0.574, 0.9385], ["Si", 0.4746, 0.9641, 0.9203], ["O", 0.775, 0.0303, 0.8586], ["O", 0.4432, 0.9445, 0.6358], ["O", 0.9369, 0.2347, 0.8918], ["O", 0.9406, 0.6499, 0.5317], ["Tm", 0.0918, 0.2601, 0.5079], ["Si", 0.376, 0.8858, 0.501], ["Si", 0.9188, 0.5328, 0.859], ["O", 0.4033, 0.5072, 0.7738], ["O", 0.9702, 0.4876, 0.6103], ["O", 0.3431, 0.3944, 0.4433], ["O", 0.9487, 0.9066, 0.8229], ["Si", 0.9992, 0.945, 0.7071], ["O", 0.1128, 0.153, 0.4579], ["O", 0.5342, 0.0678, 0.8452], ["O", 0.1053, 0.1103, 0.8803], ["O", 0.6082, 0.9443, 0.9118], ["O", 0.4925, 0.2719, 0.8597], ["O", 0.549, 0.2869, 0.953], ["O", 0.9855, 0.2716, 0.5982], ["Si", 0.2365, 0.6133, 0.6857], ["Si", 0.4748, 0.9468, 0.8405], ["O", 0.969, 0.5855, 0.6756], ["Si", 0.7604, 0.9626, 0.6158], ["O", 0.5578, 0.7561, 0.5936], ["Si", 0.0405, 0.5937, 0.6279], ["O", 0.0979, 0.8869, 0.479], ["O", 0.1305, 0.4183, 0.4731], ["O", 0.0196, 0.9147, 0.7516], ["O", 0.7314, 0.6453, 0.7181], ["O", 0.836, 0.6364, 0.8646], ["O", 0.6755, 0.9122, 0.4884], ["O", 0.0743, 0.1442, 0.9593], ["O", 0.3223, 0.5087, 0.6928], ["Si", 0.9205, 0.8882, 0.9418], ["Tm", 0.9456, 0.373, 0.7934], ["O", 0.0444, 0.4089, 0.5416], ["Tm", 0.1132, 0.6096, 0.921], ["O", 0.148, 0.6666, 0.866], ["Si", 0.11, 0.0607, 0.9246], ["Si", 0.6541, 0.2051, 0.9487], ["Si", 0.633, 0.2172, 0.5138], ["O", 0.0755, 0.065, 0.6152], ["O", 0.6678, 0.3489, 0.5042], ["O", 0.2986, 0.0827, 0.6661], ["O", 0.0606, 0.2899, 0.8289], ["O", 0.5232, 0.6815, 0.7936], ["O", 0.1422, 0.6233, 0.72], ["O", 0.2429, 0.3566, 0.7644], ["O", 0.8519, 0.4227, 0.8477], ["Si", 0.0124, 0.5774, 0.7214], ["O", 0.1824, 0.7431, 0.5315], ["O", 0.4, 0.4203, 0.9015], ["O", 0.9807, 0.5094, 0.9005], ["O", 0.5117, 0.2073, 0.5336], ["O", 0.27, 0.9354, 0.5264], ["O", 0.3247, 0.3937, 0.8325], ["O", 0.7193, 0.7102, 0.5496], ["Si", 0.1498, 0.8742, 0.5216], ["O", 0.7629, 0.8338, 0.8734], ["O", 0.418, 0.4207, 0.5636], ["O", 0.541, 0.5535, 0.7003], ["Tm", 0.6177, 0.1736, 0.5966], ["O", 0.1874, 0.1773, 0.7231], ["O", 0.4691, 0.3496, 0.6821], ["O", 0.1655, 0.9543, 0.8052], ["Si", 0.3943, 0.4912, 0.9407], ["O", 0.8685, 0.9384, 0.5197], ["O", 0.4565, 0.099, 0.9148], ["Si", 0.8154, 0.6565, 0.5198], ["O", 0.2723, 0.5535, 0.9411], ["O", 0.6299, 0.6588, 0.9906], ["O", 0.7683, 0.2702, 0.9588], ["O", 0.8107, 0.298, 0.7653], ["O", 0.4176, 0.9092, 0.8815], ["O", 0.9421, 0.1206, 0.8243], ["O", 0.2172, 0.8072, 0.6064], ["O", 0.6423, 0.0954, 0.9756], ["O", 0.7311, 0.6263, 0.6236], ["O", 0.105, 0.6372, 0.4573], ["Si", 0.4983, 0.2381, 0.7064], ["O", 0.6423, 0.1598, 0.4695], ["O", 0.4429, 0.7839, 0.5228], ["O", 0.2045, 0.5564, 0.7999], ["O", 0.1257, 0.6042, 0.5801], ["Tm", 0.4417, 0.6025, 0.5287], ["Si", 0.0159, 0.193, 0.8571], ["Si", 0.2745, 0.229, 0.7553], ["Si", 0.6517, 0.66, 0.5896], ["Si", 0.1164, 0.6367, 0.8223], ["O", 0.1199, 0.984, 0.6879], ["Tm", 0.3588, 0.2522, 0.5587], ["O", 0.294, 0.5328, 0.5036], ["O", 0.8059, 0.8426, 0.7306], ["O", 0.4303, 0.1458, 0.6048], ["O", 0.4639, 0.512, 0.6323], ["Si", 0.5181, 0.5458, 0.7946], ["O", 0.9722, 0.8462, 0.6773], ["O", 0.7165, 0.4931, 0.9457], ["O", 0.0019, 0.5579, 0.8224], ["O", 0.7043, 0.0314, 0.7132], ["O", 0.51, 0.1375, 0.6739], ["O", 0.7856, 0.0019, 0.7837], ["O", 0.0907, 0.75, 0.7981], ["O", 0.6546, 0.1777, 0.9009], ["Si", 0.7305, 0.9514, 0.893], ["O", 0.5931, 0.3432, 0.604], ["Si", 0.2762, 0.0088, 0.7865], ["O", 0.7521, 0.8575, 0.6421], ["Si", 0.946, 0.9874, 0.5529], ["Si", 0.6328, 0.5985, 0.9488], ["O", 0.5734, 0.8576, 0.8312], ["O", 0.8104, 0.965, 0.932], ["O", 0.9052, 0.7606, 0.9239], ["O", 0.3389, 0.851, 0.4582], ["O", 0.9848, 0.7166, 0.6191], ["Si", 0.791, 0.4042, 0.5117], ["O", 0.8027, 0.7467, 0.483], ["O", 0.4732, 0.981, 0.5027], ["O", 0.7921, 0.2296, 0.6915], ["Si", 0.6101, 0.7841, 0.7943], ["Si", 0.7965, 0.7238, 0.8963], ["O", 0.174, 0.2084, 0.5639], ["Si", 0.2672, 0.4179, 0.4814], ["O", 0.3844, 0.9514, 0.8058], ["O", 0.3806, 0.4236, 0.9819], ["Tm", 0.8419, 0.7173, 0.6601], ["Si", 0.807, 0.8876, 0.482], ["O", 0.52, 0.4869, 0.8375], ["O", 0.9983, 0.4639, 0.744], ["O", 0.7371, 0.7285, 0.7908], ["Tm", 0.397, 0.7799, 0.6284], ["O", 0.9085, 0.8789, 0.9886], ["Si", 0.9592, 0.3924, 0.5781], ["Si", 0.7388, 0.3034, 0.7271], ["O", 0.7732, 0.5375, 0.5027], ["O", 0.3982, 0.2166, 0.7365], ["Si", 0.8626, 0.014, 0.8228]]}, "structure_after_r2scan": {"lattice_angstrom": [[12.012, 0.0, 0.0], [0.0, 12.012, 0.0], [0.0, 0.0, 34.336]], "sites_fractional": [["In", 0.0257, 0.001, 0.4391], ["In", 0.2389, 0.2295, 0.425], ["In", 0.0372, 0.5037, 0.427], ["In", 0.2025, 0.7624, 0.4379], ["In", 0.5569, 0.0039, 0.452], ["In", 0.7551, 0.2608, 0.4384], ["In", 0.4774, 0.4953, 0.429], ["In", 0.6755, 0.6867, 0.44], ["P", 0.1288, 0.3657, 0.383], ["As", 0.3955, 0.1034, 0.3994], ["P", 0.1152, 0.8817, 0.3867], ["As", 0.3543, 0.6391, 0.3939], ["P", 0.6215, 0.3742, 0.3948], ["As", 0.8769, 0.1262, 0.3971], ["P", 0.6215, 0.8638, 0.3981], ["As", 0.8605, 0.6125, 0.3989], ["In", 0.9926, 0.2416, 0.3475], ["In", 0.2532, 0.0017, 0.3499], ["In", 0.9905, 0.7427, 0.3508], ["In", 0.252, 0.5053, 0.3471], ["In", 0.5, 0.2434, 0.3512], ["In", 0.7474, 0.9967, 0.353], ["In", 0.4971, 0.7495, 0.3506], ["In", 0.7436, 0.4958, 0.3492], ["P", 0.125, 0.125, 0.3061], ["As", 0.375, 0.375, 0.3061], ["P", 0.125, 0.625, 0.3061], ["As", 0.375, 0.875, 0.3061], ["P", 0.625, 0.125, 0.3061], ["As", 0.875, 0.375, 0.3061], ["P", 0.625, 0.625, 0.3061], ["As", 0.875, 0.875, 0.3061], ["In", 0.004, 0.0, 0.2624], ["In", 0.246, 0.25, 0.2624], ["In", 0.004, 0.5, 0.2624], ["In", 0.246, 0.75, 0.2624], ["In", 0.504, 0.0, 0.2624], ["In", 0.746, 0.25, 0.2624], ["In", 0.504, 0.5, 0.2624], ["In", 0.746, 0.75, 0.2624], ["P", 0.125, 0.375, 0.2186], ["As", 0.375, 0.125, 0.2186], ["P", 0.125, 0.875, 0.2186], ["As", 0.375, 0.625, 0.2186], ["P", 0.625, 0.375, 0.2186], ["As", 0.875, 0.125, 0.2186], ["P", 0.625, 0.875, 0.2186], ["As", 0.875, 0.625, 0.2186], ["In", 0.004, 0.25, 0.1749], ["In", 0.246, 0.0, 0.1749], ["In", 0.004, 0.75, 0.1749], ["In", 0.246, 0.5, 0.1749], ["In", 0.504, 0.25, 0.1749], ["In", 0.746, 0.0, 0.1749], ["In", 0.504, 0.75, 0.1749], ["In", 0.746, 0.5, 0.1749], ["P", 0.125, 0.125, 0.1312], ["As", 0.375, 0.375, 0.1312], ["P", 0.125, 0.625, 0.1312], ["As", 0.375, 0.875, 0.1312], ["P", 0.625, 0.125, 0.1312], ["As", 0.875, 0.375, 0.1312], ["P", 0.625, 0.625, 0.1312], ["As", 0.875, 0.875, 0.1312], ["In", 0.0079, 0.0015, 0.0864], ["In", 0.2432, 0.2503, 0.0868], ["In", 0.0018, 0.5003, 0.0865], ["In", 0.2467, 0.753, 0.0886], ["In", 0.5024, 0.0051, 0.0869], ["In", 0.7488, 0.2446, 0.0887], ["In", 0.5034, 0.5078, 0.0867], ["In", 0.7494, 0.7423, 0.0869], ["P", 0.1284, 0.3775, 0.0425], ["As", 0.3678, 0.1229, 0.0405], ["P", 0.1406, 0.8833, 0.0435], ["As", 0.3813, 0.6445, 0.0427], ["P", 0.6263, 0.372, 0.048], ["As", 0.8851, 0.1329, 0.043], ["P", 0.6353, 0.8843, 0.0474], ["As", 0.8593, 0.6043, 0.0419], ["In", 0.0101, 0.2533, 0.9956], ["In", 0.2728, 0.983, 0.9912], ["In", 0.0043, 0.7431, 0.0162], ["In", 0.2328, 0.5296, 0.005], ["In", 0.4742, 0.2828, 0.0063], ["In", 0.759, 0.9999, 0.0028], ["In", 0.5142, 0.7764, 0.0013], ["In", 0.7764, 0.4175, 0.9983], ["O", 0.908, 0.0366, 0.7021], ["Si", 0.5151, 0.4373, 0.5983], ["O", 0.4296, 0.9008, 0.9638], ["Si", 0.4312, 0.3814, 0.8604], ["O", 0.161, 0.5681, 0.65], ["O", 0.6611, 0.9744, 0.5865], ["O", 0.5807, 0.5412, 0.5743], ["Si", 0.7875, 0.0838, 0.6896], ["O", 0.6844, 0.6594, 0.9084], ["O", 0.8712, 0.9176, 0.446], ["Si", 0.2876, 0.444, 0.7944], ["Tm", 0.0907, 0.5667, 0.5202], ["O", 0.2263, 0.996, 0.9356], ["Si", 0.217, 0.049, 0.7071], ["Si", 0.4407, 0.4685, 0.6818], ["O", 0.7189, 0.4135, 0.7097], ["O", 0.9238, 0.656, 0.7475], ["O", 0.9326, 0.3904, 0.972], ["Si", 0.5235, 0.1458, 0.8815], ["O", 0.8295, 0.387, 0.5595], ["O", 0.0613, 0.9032, 0.5582], ["O", 0.6031, 0.2431, 0.7357], ["O", 0.9856, 0.1057, 0.5483], ["Tm", 0.5928, 0.8642, 0.5447], ["O", 0.5501, 0.6002, 0.4721], ["O", 0.312, 0.7059, 0.6798], ["O", 0.2665, 0.1315, 0.7959], ["O", 0.7141, 0.1661, 0.5475], ["Si", 0.6505, 0.5169, 0.7262], ["O", 0.2682, 0.2942, 0.5083], ["O", 0.8607, 0.3336, 0.4823], ["O", 0.6263, 0.4925, 0.7721], ["Si", 0.7173, 0.9271, 0.7496], ["O", 0.3438, 0.6525, 0.5813], ["O", 0.0204, 0.9387, 0.9259], ["O", 0.2728, 0.9765, 0.7422], ["Si", 0.0579, 0.1576, 0.5888], ["O", 0.7556, 0.0709, 0.6428], ["Si", 0.8001, 0.7032, 0.7529], ["Si", 0.2164, 0.6922, 0.5802], ["Tm", 0.8533, 0.3604, 0.9139], ["O", 0.8852, 0.9496, 0.5965], ["Si", 0.0495, 0.8691, 0.7983], ["Si", 0.4139, 0.063, 0.6488], ["O", 0.6035, 0.8599, 0.7608], ["Tm", 0.0635, 0.8803, 0.6288], ["O", 0.1086, 0.6464, 0.982], ["O", 0.5022, 0.564, 0.9408], ["Si", 0.4669, 0.9538, 0.9218], ["O", 0.769, 0.0252, 0.8603], ["O", 0.4393, 0.9353, 0.6396], ["O", 0.9293, 0.2237, 0.8925], ["O", 0.9383, 0.6421, 0.5341], ["Tm", 0.087, 0.254, 0.5099], ["Si", 0.377, 0.8776, 0.5035], ["Si", 0.9242, 0.5295, 0.8591], ["O", 0.4057, 0.4837, 0.7754], ["O", 0.9676, 0.4791, 0.6127], ["O", 0.3418, 0.3885, 0.4462], ["O", 0.9411, 0.8954, 0.8255], ["Si", 0.9938, 0.9351, 0.7099], ["O", 0.1125, 0.1487, 0.4594], ["O", 0.5265, 0.052, 0.8471], ["O", 0.1002, 0.1007, 0.8817], ["O", 0.6012, 0.9346, 0.9139], ["O", 0.481, 0.2572, 0.8605], ["O", 0.5443, 0.2818, 0.9536], ["O", 0.9793, 0.2637, 0.5999], ["Si", 0.2326, 0.6016, 0.6885], ["Si", 0.4667, 0.931, 0.8424], ["O", 0.9659, 0.5751, 0.6778], ["Si", 0.7594, 0.9525, 0.6177], ["O", 0.5573, 0.7471, 0.5959], ["Si", 0.0382, 0.5846, 0.6302], ["O", 0.1006, 0.8813, 0.4818], ["O", 0.1283, 0.4123, 0.4753], ["O", 0.0128, 0.9053, 0.7545], ["O", 0.7263, 0.6303, 0.7211], ["O", 0.8591, 0.6462, 0.861], ["O", 0.6779, 0.9067, 0.4897], ["O", 0.0774, 0.133, 0.9614], ["O", 0.3164, 0.4957, 0.6962], ["Si", 0.9116, 0.882, 0.9434], ["Tm", 0.943, 0.3624, 0.795], ["O", 0.037, 0.4022, 0.5435], ["Tm", 0.1162, 0.603, 0.9218], ["O", 0.153, 0.656, 0.8663], ["Si", 0.1053, 0.0493, 0.9256], ["Si", 0.6482, 0.1987, 0.9491], ["Si", 0.6273, 0.2122, 0.5163], ["O", 0.0706, 0.0583, 0.618], ["O", 0.6582, 0.3456, 0.5084], ["O", 0.293, 0.0731, 0.6696], ["O", 0.0577, 0.279, 0.8313], ["O", 0.5178, 0.6636, 0.7955], ["O", 0.1376, 0.6142, 0.7225], ["O", 0.2349, 0.3448, 0.7682], ["O", 0.8494, 0.4233, 0.8491], ["Si", 0.0089, 0.5659, 0.7234], ["O", 0.1817, 0.7351, 0.5345], ["O", 0.3996, 0.4079, 0.9043], ["O", 0.9796, 0.5048, 0.9015], ["O", 0.5081, 0.1982, 0.5375], ["O", 0.2719, 0.9267, 0.5296], ["O", 0.3166, 0.3883, 0.836], ["O", 0.7178, 0.7001, 0.5521], ["Si", 0.1514, 0.8664, 0.5244], ["O", 0.7563, 0.8298, 0.8744], ["O", 0.4161, 0.4124, 0.567], ["O", 0.5344, 0.5413, 0.7045], ["Tm", 0.6131, 0.1622, 0.5981], ["O", 0.1799, 0.1669, 0.7266], ["O", 0.4636, 0.3375, 0.6859], ["O", 0.1577, 0.9432, 0.8086], ["Si", 0.3952, 0.4816, 0.9428], ["O", 0.8692, 0.9253, 0.5224], ["O", 0.447, 0.088, 0.9161], ["Si", 0.8135, 0.648, 0.5217], ["O", 0.2752, 0.5475, 0.9423], ["O", 0.6398, 0.6741, 0.983], ["O", 0.7634, 0.2631, 0.9581], ["O", 0.8031, 0.2897, 0.7686], ["O", 0.4106, 0.8947, 0.8837], ["O", 0.9377, 0.1091, 0.8252], ["O", 0.2153, 0.7973, 0.6099], ["O", 0.635, 0.0928, 0.9779], ["O", 0.7288, 0.6174, 0.6268], ["O", 0.1054, 0.6324, 0.4594], ["Si", 0.4915, 0.2264, 0.7106], ["O", 0.6358, 0.1575, 0.4717], ["O", 0.442, 0.7746, 0.5253], ["O", 0.2123, 0.5538, 0.7992], ["O", 0.1239, 0.5958, 0.5828], ["Tm", 0.4408, 0.5926, 0.5318], ["Si", 0.0104, 0.1813, 0.8584], ["Si", 0.267, 0.2173, 0.759], ["Si", 0.6509, 0.6505, 0.5924], ["Si", 0.1205, 0.6269, 0.8226], ["O", 0.1132, 0.976, 0.6905], ["Tm", 0.3532, 0.2444, 0.5623], ["O", 0.2919, 0.5248, 0.5069], ["O", 0.7995, 0.827, 0.7331], ["O", 0.4254, 0.1375, 0.6089], ["O", 0.4607, 0.5004, 0.6361], ["Si", 0.5171, 0.5279, 0.797], ["O", 0.9682, 0.8362, 0.6803], ["O", 0.7164, 0.4857, 0.9473], ["O", 0.0121, 0.5401, 0.823], ["O", 0.6966, 0.0146, 0.715], ["O", 0.5036, 0.1251, 0.6787], ["O", 0.7777, 0.9879, 0.7858], ["O", 0.084, 0.7394, 0.7998], ["O", 0.6449, 0.1653, 0.902], ["Si", 0.723, 0.9462, 0.8946], ["O", 0.5897, 0.3324, 0.6077], ["Si", 0.2681, 0.9969, 0.7895], ["O", 0.7505, 0.8479, 0.6443], ["Si", 0.9457, 0.9771, 0.5552], ["Si", 0.6348, 0.5928, 0.9458], ["O", 0.5638, 0.8407, 0.8331], ["O", 0.8018, 0.9597, 0.9339], ["O", 0.8932, 0.7546, 0.9262], ["O", 0.339, 0.8453, 0.4607], ["O", 0.9833, 0.708, 0.6222], ["Si", 0.7837, 0.3967, 0.515], ["O", 0.8, 0.7382, 0.4851], ["O", 0.4755, 0.9712, 0.5052], ["O", 0.7834, 0.2147, 0.6957], ["Si", 0.6025, 0.7681, 0.7963], ["Si", 0.7971, 0.717, 0.8937], ["O", 0.1687, 0.2018, 0.5665], ["Si", 0.2648, 0.411, 0.484], ["O", 0.3758, 0.937, 0.8081], ["O", 0.3796, 0.4173, 0.9844], ["Tm", 0.8394, 0.7079, 0.6639], ["Si", 0.8087, 0.8788, 0.4837], ["O", 0.5175, 0.4717, 0.8403], ["O", 0.9962, 0.4507, 0.7449], ["O", 0.7306, 0.7145, 0.7935], ["Tm", 0.3963, 0.7684, 0.6316], ["O", 0.9048, 0.8754, 0.9902], ["Si", 0.953, 0.3853, 0.5802], ["Si", 0.7305, 0.2906, 0.7305], ["O", 0.7699, 0.5297, 0.5047], ["O", 0.3907, 0.2057, 0.7406], ["Si", 0.8558, 0.0036, 0.8244]]}, "definitions": "The barrier for holes is the channel's valence edge less the insulator's, and that for electrons is the insulator's conduction edge less the channel's. By our own rule, the glass's valence edge passes over one filled level for every 20 anions, which in oxides usually puts it 0.2 to 0.7 eV under the highest, and with nitrogen can put it further. Its conduction edge passes over up to as many empty levels that are spread over fewer than ten atoms.", "run_times": ["r²SCAN and HSE06 on the channel's crystal in our DFT code (8 atoms): 118 s on 16 vCPUs (AMD EPYC).", "melt, quench and vibrations of the glass with PET-MAD, 6 runs (116 atoms): 1,670 to 2,416 s each on 4 vCPUs (AMD EPYC, Intel Xeon).", "r²SCAN relaxation of the glass in our DFT code, 6 runs (116 atoms): 146 to 759 s each on 16 vCPUs (AMD EPYC, Intel Xeon).", "levels of the glass in our DFT code, once with HSE06 and twice with dielectric-dependent PBE0, 6 runs (116 atoms): 254 to 1,258 s each on 16 vCPUs (AMD EPYC, Intel Xeon).", "melt and quench of the insulator on the channel with PET-MAD, 10 runs (274 atoms): 614 to 1,724 s each on 16 vCPUs (AMD EPYC, Intel Xeon).", "r²SCAN relaxation of the stack in our DFT code, 10 runs (274 atoms): 317 to 895 s each on 16 vCPUs (AMD EPYC, Intel Xeon)."]}